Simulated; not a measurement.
{"formula": "Ti3TaN4", "space_group": "Pm-3m", "property": "dilute substitutional solute", "of": {"solute": "Fe"}, "method": {"name": "r²SCAN supercell, relaxed in a fixed cell and corrected for its strain", "program": "dft", "known_error": "In pure non-magnetic metals, plain r²SCAN missed 22 measured heats of solution by 0.13 eV on average and up to 0.5, 32 changes of volume by 0.6 Å³ and up to 3.8, with transition metals' the worst, and 18 bindings with a vacancy by 0.07 eV and up to 0.2, and all three heats at saturation were 0.3 to 0.7 eV too high; no compound was checked."}, "notes": ["One atom of Fe took the place of one of Ta or Ti or N in a supercell of 72 atoms that repeats every 9.6 Å, and the atoms were relaxed in the fixed cell. Each of four unlike sites was calculated.", "No site between the atoms was calculated. Each relaxation kept its starting symmetry, so a lower form with less would have been missed. Zero-point motion and the entropy of vibrations are left out.", "An element's sites are numbered in the order in which the structure lists them.", "The values leave out spin–orbit coupling."], "structure": {"cell": {"a": 4.28}, "sites": [["Ti", "3c", 0, 0.5, 0.5], ["Ta", "1a", 0, 0, 0], ["N", "1b", 0.5, 0.5, 0.5], ["N", "3d", 0.5, 0, 0]], "relaxed_in": "r²SCAN", "starting_structure": "an ordered model of a disordered alloy, made by putting other elements into a structure from the Materials Project or the Crystallography Open Database and relaxing it with the learned potential PET-OMat"}, "values": {"replaces": "Ta", "heat_of_solution_from_its_element_eV": 0.29, "chemical_potential_of_the_replaced_atom_for_that_heat_from_its_element_eV": -1.56, "heat_of_solution_at_saturation_eV": 0.29, "change_of_volume_Å3_per_solute_atom": -2.0, "solute_moment_μB": 3.2}, "ground_state": {"method": "r²SCAN", "program": "dft", "energy_above_hull_meV_per_atom": 64, "magnetic_order": "none"}, "notes_on_the_results": {"notes": ["Its heat of solution on Ta is 0.29 eV, counted from ferromagnetic bcc Fe (space group Im-3m). That is for the growth of the host that favours the solute most, with a chemical potential, counted from the element at 0 K, of −1.56 eV for Ta, in equilibrium with solid TiN from the Materials Project and solid TiTa₉N₁₂ from our own calculations. It would be 0.64 eV on Ti, 4.00 eV on N1 and 4.22 eV on N2, in the growth that favours each. So those differences aren't site preferences. In a growth in which the host is poorest in Ta, the Fe prefers the site of Ta to that of Ti by 0.36 eV. In a growth in which the host is poorest in Ti, the Fe prefers the site of Ta to that of Ti by 0.36 eV. In a growth in which the host is poorest in N, the Fe prefers the site of Ta to that of Ti by 0.36 eV. None of the compounds of Fe that were calculated would form first in that growth, so the heat at saturation is the same. The higher that is, the less dissolves. The host lies 64 meV per atom above its competing phases, which set the chemical potentials. Its own atoms' are on average that much higher, and one element's may be several times that, which would shift the heats. r²SCAN puts the magnetic metal Fe too low in energy beside many of its compounds, so a heat that is counted from it may be some tenths of an eV too high, above all where the solute loses its moment.", "Relaxing moves the nearest atoms: 6 N by 0.02 Å outwards on average. By the cell's stress and the host's bulk modulus, each atom of Fe would shrink the crystal by 2.0 Å³, or 20% of a mean atom's volume. The Fe has a moment of 3.23 μB. A real solute's may fluctuate or be screened, which this calculation can't show, and its size and heat depend on it. The cell has a net moment of 3.24 μB, along the solute's."]}, "run_times": {"this_property": ["Choice of a supercell: 3 s on 16 vCPUs (AMD EPYC).", "r²SCAN single point, 11 runs: from 21 s (8 atoms, 1,944 k-points) to 5.4 min (72 atoms, 6×6×6 k-mesh, spin-polarised) on 16 vCPUs, summing to 17 min.", "r²SCAN relaxation in a fixed cell, 14 runs (72 atoms, 3×3×3 k-mesh): from 25 s (5 steps) to 2.2 min (spin-polarised, 5 steps) on 16 vCPUs, summing to 14 min.", "Together these used 8.3 vCPU-hours.", "Its runs, timed or not, include those on the perfect crystal, but not any shared ones behind its elements' energies and its competing phases."]}}